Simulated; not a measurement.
{"property": "cleavage", "host": "PtGe", "host_structure": "MnP-type", "plane": "(0 0 1)", "series": ["The cleavage of MnP-type PtGe", "The cleavage of MnP-type crystals on (0 0 1)"], "definition": "The work of separation is the energy to part the crystal at a cut, per unit area, and so is the sum of the two new faces' energies. The rigid one moves the two sides apart with no atom relaxed, and the traction is its slope with the opening. The cut is the one with the lowest relaxed work that was found in the plane's own cell, and the lowest work also counts any wider cell that was searched. Griffith's toughness is the stress intensity at which a sharp mode-I crack on this plane releases the lowest work, by anisotropic elasticity in plane strain. It is given as a range over the directions of the crack's front. It leaves out lattice trapping and plastic flow, so a ductile metal's real toughness is far higher. The z axis is the plane's normal, so a slab's upper face is (0 0 1).", "method": "r²SCAN in VASP 6.6.1 (a patched build), on 24 atoms that are 18.4 Å thick, in a cell of 3.71 × 5.78 Å, with about 12.5 Å of vacuum once they're apart. The learned potential PET-MAD ranked 6 cuts of the plane's own cell, and searched the lowest for other forms, in 74 relaxations from shakes and bursts of heat. It searched 3 doubled cells likewise, for reconstructions and stepped cuts, in 1018 more. r²SCAN then relaxed the starts that are listed, and every value and structure here is DFT's. No atom was added or removed, and a reconstruction of a longer period would be missed. Proposed forms in which a layer peels off were left out, since in a metastable crystal they begin another phase. So were clean faces on which the search's heat or hard shakes had put an atom on another element's site, or sunk one metal below another, which takes diffusion. The slab's middle, with 6 of its atoms, was held as in the crystal. The rest was relaxed on 24 k-points, and the energy is on 72 k-points, with Methfessel–Paxton smearing of 0.2 eV and, where its faces differ, a dipole correction. A relaxation had that only if the slab has a gap and its two vacuum levels differ by over 1 eV. The closed cell has the same points in the plane, and its cut was opened by lengthening its third vector, with fewer points along that as it opens, which can move the curve's tail by up to 3% of the work. All values are from plane waves to 600 eV and the PAW datasets Pt_sv_GW and Ge_d_GW. Stresses were corrected for the basis's Pulay stress. Moments, parallel on each face, were tried on any d elements among the atoms that lose bonds. A magnetic state is given if it's over 4 meV lower, so where moments are just setting in, a traction can be too high by a few per cent of the peak. PBEsol, RPBE and r²SCAN+rVV10 repeated the key energies, and the traction at r²SCAN's peak, as single points on its structures, strained to their own lattices, but for r²SCAN+rVV10, which is on r²SCAN's. The other functionals had the starting moments of r²SCAN's magnetic states, and tried no others. Bader's charges are from critic2. Neighbours are listed out to 3.03 Å, or to 1.22 times the nearest one's distance if that is more, and gaps are those on the k-mesh. There is no spin–orbit coupling, zero-point motion or temperature.", "known_errors": "The main method missed its check against published measurements, most of them taken from abstracts or at second hand: Griffith's toughness was off by 64% (1.3 MPa√m) at the median of 12 measured planes of metallic crystals, and too low in 9, as plastic flow adds to the real one, and the order was right in 60% of the pairs whose measurements differ by over 30%. The plane of lowest toughness was one that is seen to cleave most readily in 36 of 47 crystals. In a sample of planes, a finer k-mesh or a thicker slab moved the work by under 1%, but by 3% where a face reconstructs deeply. Single points in a second code, our DFT code, on the same structures gave most works within 2%, and all within about 4%. With dispersion a slab still attracts its images: twice the vacuum raised such functionals' works by up to 0.013 J/m², which is 3% of a layered crystal's. A harder search of the wider cells was then added wherever a wider form competes, except in metallic elements, but such a plane may have a still lower one. The traction is that of the cut of the lowest rigid work, and on the learned potential another cut's peak is over 10% lower in 4% of planes.", "rigid_work_of_separation_J_per_m2": {"r2SCAN": 2.91, "PBEsol": 3.05, "RPBE": 2.15, "r2SCAN+rVV10": 3.5}, "relaxed_work_of_separation_J_per_m2": {"r2SCAN": 2.48, "PBEsol": 2.73, "RPBE": 1.799, "r2SCAN+rVV10": 3.09}, "relaxed_work_of_separation_in_a_wider_cell_J_per_m2": {"r2SCAN": 2.22, "PBEsol": 2.51, "RPBE": 1.579, "r2SCAN+rVV10": 2.84}, "agreement_on_the_lowest_work": "The methods span 1.26 J/m², or 55% of their mean size.", "peak_traction_GPa": {"r2SCAN": 20.8, "PBEsol": 21.5, "RPBE": 16.7, "r2SCAN+rVV10": 22.5}, "agreement_on_the_traction": "The methods span 5.8 GPa, or 28% of their mean size.", "opening_at_the_peak_r2SCAN_ang": 0.52, "Griffith_toughness_r2SCAN_MPa_sqrt_m": [0.65, 0.66], "stiffness_along_the_normal_r2SCAN_GPa": 233, "cut": {"bonds_broken_in_the_cell": "2 Pt–Ge of 2.48 Å, 2 Pt–Ge of 2.65 Å, 2 Pt–Pt of 3.01 Å", "outermost_atoms": "1 Ge on both faces", "gap_between_its_atomic_planes_ang": 1.07, "bonds_broken_per_nm2": 28.0, "rigid_work_per_broken_bond_r2SCAN_eV": 0.65}, "perfect_crystal_r2SCAN": {"space_group": "Pnma (62)", "conventional_cell_to_which_the_indices_refer": {"a_ang": 5.778, "b_ang": 3.712, "c_ang": 6.124}, "atoms": [{"element": "Ge", "neighbours_ang": "1 Pt at 2.484, 2 Pt at 2.527, 1 Pt at 2.648, 2 Pt at 2.683", "bader_charge_e": 0.64}, {"element": "Pt", "neighbours_ang": "1 Ge at 2.484, 2 Ge at 2.527, 1 Ge at 2.648, 2 Ge at 2.683, 2 Pt at 2.971, 2 Pt at 3.011", "bader_charge_e": -0.64}]}, "rigid_opening_r2SCAN": {"columns": ["opening_ang", "energy_J_per_m2", "traction_GPa"], "rows": ["0 | 0.0 | -0.22", "0.15 | 0.096 | 11.7", "0.3 | 0.325 | 17.9", "0.45 | 0.617 | 20.6", "0.52 | 0.763 | 20.8", "0.6 | 0.93 | 20.6", "0.8 | 1.327 | 18.6", "1.05 | 1.745 | 14.7", "1.4 | 2.173 | 9.92", "1.9 | 2.543 | 5.22", "2.6 | 2.775 | 1.83", "3.6 | 2.875 | 0.46", "apart | 2.912 | –"]}, "starts_on_the_coarser_mesh_r2SCAN": [{"start": "the rigid cut", "work_J_per_m2": 2.48, "ended": "as the one given"}, {"start": "the rigid cut", "cut": {"bonds_broken_in_the_cell": "2 Pt–Ge of 2.48 Å, 4 Pt–Ge of 2.68 Å, 2 Pt–Pt of 2.97 Å, 4 Pt–Pt of 3.01 Å", "outermost_atoms": "1 Pt on both faces", "shape": "the sides interlock by 0.69 Å"}, "work_J_per_m2": 3.1}, {"start": "the potential's lowest", "cut": {"bonds_broken_in_the_cell": "2 Pt–Ge of 2.48 Å, 4 Pt–Ge of 2.68 Å, 2 Pt–Pt of 2.97 Å, 4 Pt–Pt of 3.01 Å", "outermost_atoms": "1 Pt on both faces", "shape": "the sides interlock by 0.69 Å"}, "work_J_per_m2": 2.83}, {"start": "a shake of the best", "work_J_per_m2": 2.48}, {"start": "the potential's lowest", "cells": 2, "work_J_per_m2": 2.22, "ended": "as the one given"}], "relaxed_slab_r2SCAN": {"work_function_eV": 4.76, "outermost_atoms_of_either_face": [{"element": "Ge", "depth_ang": 0.0, "moved_outwards_ang": 0.14, "moved_sideways_ang": 0.12, "neighbours_ang": "2 Pt at 2.544, 2 Pt at 2.703", "bader_charge_e": 0.49}, {"element": "Pt", "depth_ang": 1.01, "moved_outwards_ang": -0.22, "moved_sideways_ang": 0.02, "neighbours_ang": "2 Ge at 2.438, 1 Ge at 2.475, 2 Ge at 2.703, 1 Pt at 2.791, 1 Pt at 3.030", "bader_charge_e": -0.64}, {"element": "Pt", "depth_ang": 1.36, "moved_outwards_ang": 0.12, "moved_sideways_ang": 0.1, "neighbours_ang": "1 Ge at 2.498, 2 Ge at 2.544, 2 Ge at 2.593, 1 Pt at 2.791, 1 Pt at 3.030", "bader_charge_e": -0.65}, {"element": "Ge", "depth_ang": 1.92, "moved_outwards_ang": 0.21, "moved_sideways_ang": 0.21, "neighbours_ang": "2 Pt at 2.438, 1 Pt at 2.492, 2 Pt at 2.593, 1 Pt at 2.935", "bader_charge_e": 0.66}], "structure": {"cell_ang": [[3.712, 0.0, 0.0], [0.0, 5.778, 0.0], [0.0, 0.0, 29.8]], "atoms_ang": ["Ge -2.784 1.688 6.110", "Pt -0.928 0.001 7.118", "Pt -0.928 2.770 7.472", "Ge -2.784 4.490 8.033", "Ge -0.928 1.104 9.333", "Pt -2.784 2.905 9.956", "Pt -2.784 5.798 10.661", "Ge -0.928 4.001 11.273", "Ge -2.784 1.813 12.365", "Pt -0.928 -0.015 13.026", "Pt -0.928 2.874 13.717", "Ge -2.784 4.698 14.369", "Ge -0.928 1.081 15.437", "Pt -2.784 2.905 16.088", "Pt -2.784 5.794 16.780", "Ge -0.928 3.966 17.441", "Ge -2.784 1.778 18.532", "Pt -0.928 -0.019 19.144", "Pt -0.928 2.874 19.849", "Ge -2.784 4.674 20.472", "Ge -0.928 1.288 21.772", "Pt -2.784 3.009 22.334", "Pt -2.784 5.777 22.688", "Ge -0.928 4.091 23.696"]}}, "slab_in_the_wider_cell_r2SCAN": {"cell": "5.78 × 7.42 Å", "sort": "a reconstruction of the same cut", "work_function_eV": 4.77, "outermost_atoms_of_either_face": [{"element": "Ge", "depth_ang": 0.0, "neighbours_ang": "2 Pt at 2.563, 1 Ge at 2.785, 2 Pt at 2.832", "bader_charge_e": 0.41}, {"element": "Ge", "depth_ang": 0.16, "neighbours_ang": "2 Pt at 2.549, 2 Pt at 2.653, 1 Ge at 2.904", "bader_charge_e": 0.52}, {"element": "Pt", "depth_ang": 1.12, "neighbours_ang": "1 Ge at 2.457, 1 Ge at 2.476, 1 Ge at 2.562, 1 Ge at 2.600, 1 Ge at 2.654, 1 Pt at 2.878", "bader_charge_e": -0.64}, {"element": "Pt", "depth_ang": 1.13, "neighbours_ang": "1 Ge at 2.459, 1 Ge at 2.476, 1 Ge at 2.564, 1 Ge at 2.599, 1 Ge at 2.652, 1 Pt at 2.879", "bader_charge_e": -0.64}, {"element": "Pt", "depth_ang": 1.42, "neighbours_ang": "1 Ge at 2.509, 1 Ge at 2.521, 2 Ge at 2.544, 1 Ge at 2.832, 1 Pt at 2.878, 1 Pt at 2.959, 1 Pt at 3.005", "bader_charge_e": -0.58}], "structure": {"cell_ang": [[0.0, 5.778, 0.0], [-7.425, 0.0, 0.0], [0.0, 0.0, 29.8]], "atoms_ang": ["Ge -2.767 1.686 6.007", "Pt -1.240 -0.040 7.128", "Pt -0.554 2.740 7.426", "Ge -2.763 3.897 7.702", "Ge -0.975 1.111 9.304", "Pt -2.775 2.941 10.019", "Pt -2.777 5.828 10.713", "Ge -0.909 4.020 11.258", "Ge -2.786 1.824 12.395", "Pt -0.929 -0.015 13.025", "Pt -0.929 2.874 13.717", "Ge -2.786 4.698 14.368", "Ge -0.929 1.081 15.436", "Pt -2.786 2.905 16.088", "Pt -2.786 5.794 16.779", "Ge -0.930 3.955 17.409", "Ge -2.806 1.759 18.546", "Pt -0.938 -0.048 19.092", "Pt -0.940 2.838 19.785", "Ge -2.740 4.668 20.500", "Ge -0.952 1.883 22.103", "Pt -3.161 3.040 22.378", "Pt -2.475 5.819 22.676", "Ge -0.948 4.093 23.797", "Ge 0.949 1.112 6.169", "Pt 3.134 -0.040 7.135", "Pt 2.451 2.740 7.434", "Ge 0.946 4.689 8.064", "Ge 2.849 1.109 9.310", "Pt 0.941 2.866 9.977", "Pt 0.933 5.777 10.578", "Ge 2.783 4.023 11.260", "Ge 0.930 1.800 12.343", "Pt 2.783 -0.015 13.025", "Pt 2.783 2.874 13.717", "Ge 0.927 4.698 14.368", "Ge 2.783 1.081 15.436", "Pt 0.927 2.905 16.088", "Pt 0.927 5.794 16.779", "Ge 2.780 3.979 17.461", "Ge 0.927 1.756 18.545", "Pt 2.777 0.003 19.227", "Pt 2.769 2.913 19.827", "Ge 0.860 4.671 20.495", "Ge 2.764 1.090 21.740", "Pt 1.258 3.039 22.370", "Pt 0.576 5.819 22.670", "Ge 2.760 4.668 23.635"]}}, "run_times": ["r²SCAN relaxation of the crystal, in VASP (8 atoms): 1,732 s on 32 vCPUs (AMD EPYC).", "a search of cuts and their faces on the learned potential PET-MAD (24 atoms): 245 s on 16 vCPUs (AMD EPYC).", "r²SCAN relaxation of a slab, in VASP, 6 runs (24 to 48 atoms): 1,288 to 6,497 s each on 32 vCPUs (AMD EPYC, Intel Xeon).", "r²SCAN trial of moments, in VASP, 2 runs (24 to 48 atoms): 1,290 to 4,480 s each on 32 vCPUs (AMD EPYC).", "r²SCAN relaxation of a slab, from a shake, in VASP (24 atoms): 5,232 s on 32 vCPUs (AMD EPYC).", "r²SCAN single point of a slab, in VASP, 6 runs (24 to 48 atoms): 446 to 10,809 s each on 32 vCPUs (AMD EPYC, Intel Xeon).", "r²SCAN single point of the closed cell, in VASP (24 atoms): 854 s on 32 vCPUs (AMD EPYC).", "r²SCAN single point of a partly opened cut, in VASP, 11 runs (24 atoms): 585 to 2,092 s each on 32 vCPUs (AMD EPYC, Intel Xeon).", "PBEsol relaxation of the crystal, in VASP (8 atoms): 300 s on 32 vCPUs (AMD EPYC).", "PBEsol single point of the closed cell, in VASP (24 atoms): 495 s on 32 vCPUs (AMD EPYC).", "PBEsol single point of a slab, in VASP, 4 runs (24 to 48 atoms): 417 to 3,750 s each on 32 vCPUs (AMD EPYC, Intel Xeon).", "PBEsol single point of a partly opened cut, in VASP (24 atoms): 582 s on 32 vCPUs (AMD EPYC).", "RPBE relaxation of the crystal, in VASP (8 atoms): 331 s on 32 vCPUs (AMD EPYC).", "RPBE single point of the closed cell, in VASP (24 atoms): 506 s on 32 vCPUs (AMD EPYC).", "RPBE single point of a slab, in VASP, 4 runs (24 to 48 atoms): 432 to 3,708 s each on 32 vCPUs (AMD EPYC, Intel Xeon).", "RPBE single point of a partly opened cut, in VASP (24 atoms): 615 s on 32 vCPUs (AMD EPYC).", "r²SCAN+rVV10 single point of the closed cell, in VASP (24 atoms): 688 s on 32 vCPUs (Intel Xeon).", "r²SCAN+rVV10 single point of a slab, in VASP, 4 runs (24 to 48 atoms): 935 to 6,102 s each on 32 vCPUs (AMD EPYC, Intel Xeon).", "r²SCAN+rVV10 single point of a partly opened cut, in VASP (24 atoms): 1,448 s on 32 vCPUs (AMD EPYC).", "a search of faces in a wider cell on the learned potential PET-MAD, 6 runs (48 atoms): 526 to 1,135 s each on 16 vCPUs (AMD EPYC, Intel Xeon).", "r²SCAN phonons and stiffness of the unstrained crystal, in VASP (32 atoms): 25,734 s on 32 vCPUs (AMD EPYC)."]}